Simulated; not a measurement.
{"formula": "Al7BN8", "space_group": "Cm", "property": "a dopant's or impurity's charge states, levels and formation energy", "of": {"defect": "Mn on Al's site", "site": ["Al", "4b", 0.3422, 0.2447, 0.1726]}, "series": ["Guests on Al's site in Al7BN8 (Cm)", "Mn on Al's site in different crystals"], "results": {"r²SCAN": {"method": {"name": "r²SCAN supercell at one k-point, searched from several starting structures in PBEsol, corrected for its size, and set against HSE06's band edges, with the energies of the states that are stable or nearly so from a larger supercell of 240 atoms", "program": "VASP 6.6.1 for the supercells and the alignment of the band edges, and our DFT code for the host's permittivities, gap in HSE06 and competing phases, with our own scripts for the search, the relaxations and the size correction", "known_error": "As it's run here, against 45 measured levels of 3d metals on a site (19 in Si or Ge), this method was 0.21 eV off on average, or 17% of the gap (101% at worst), and mostly too high, where guessing mid-gap is 24% off. Any that it didn't find in the gap (8) count as at its edge. That missed our pass mark, since it often mistook the change from one guest to another. As it's run here, 30 levels of 3d metals were 0.19 eV from measured ones on average, or 22% of their mean depth, and mostly too high. Any that it didn't find in the gap (1) count as at its edge. The tests of the method as it's run here weren't blind: the calculation, and our rules for which values count, were refined after results on those cases had been seen, though nothing was fitted to them. With earlier builds and no larger supercell, a blind test passed our mark on 28 levels of Ti to Cu, nearly all in tetrahedral semiconductors, whose depths were 0.18 eV from measured ones on average (21% of the mean depth), though both in gaps of over 3.5 eV were 0.8 eV too high. Formation energies were checked only for 8 interstitial 3d metals in Si, and were 0.43 eV (16%) from measured ones on average, and mostly too low.", "formation_energies": "They are VASP's, all lowered by 0.08 eV, which is our DFT code's difference from it on single points at a charge of 0, each with its own elements. That is because VASP's PAW files here are lighter. At a charge of +3 the shifted energy still lies about 0.10 eV above our DFT code's."}, "values": {"host_band_gap_in_HSE06_eV": 5.08, "stable_charges": [3, 2, 1, 0, -1, -2], "transition_levels": [{"charges": "+3/+2", "below_conduction_band_eV": 5.02}, {"charges": "+2/+1", "above_valence_band_eV": 1.64, "below_conduction_band_eV": 3.44}, {"charges": "+1/0", "above_valence_band_eV": 1.89, "below_conduction_band_eV": 3.2}, {"charges": "0/-1", "above_valence_band_eV": 2.63, "below_conduction_band_eV": 2.45}, {"charges": "-1/-2", "above_valence_band_eV": 4.81, "below_conduction_band_eV": 0.27}], "formation_energy_with_fermi_level_at_valence_band_top_eV": {"+4": -1.76, "+3": -2.45, "+2": -2.38, "+1": -0.74, "0": 1.15, "-1": 3.78, "-2": 8.59, "-3": 14.29}, "formation_energy_with_fermi_level_in_mid_gap_eV": 1.15, "growth_for_these_energies": {"favours_the_defect": "most", "chemical_potentials_from_elements_at_0_K_eV": {"Mn": -0.43, "Al": -2.23}, "in_equilibrium_with": ["the phases into which the crystal would decompose, in its place", "N₂ gas at 1000 K and 1 bar", "solid Mn₃N₂ from the Materials Project", "solid AlN from the Materials Project"]}, "unpaired_electrons": {"+3": 1, "+2": 2, "+1": 3, "0": 4, "-1": 5, "-2": 4}, "capture_of_a_carrier": {"charge_before": -1, "captures": "hole", "zero_phonon_line_eV": 2.63, "relaxation_energy_eV": 0.71, "mean_phonon_energy_meV": 78, "huang_rhys_factor": 9.1, "classical_barrier_to_nonradiative_capture_eV": 1.3, "emission_peak_if_radiative_eV": 1.92, "emission_width_at_300_K_eV": 0.58}}, "bader_charges": {"method": "Bader's partition of r²SCAN's density in our DFT code, on VASP's structures and spins, in units of e. They are usually much smaller than formal charges.", "by_the_cell's_charge": {"+3": {"guest": 1.7, "atom_that_it_replaces": 2.5, "nearest_neighbours": [{"element": "N", "count": 4, "mean_charge": -1.75, "in_the_perfect_crystal": -2.45}]}, "+2": {"guest": 1.67, "atom_that_it_replaces": 2.5, "nearest_neighbours": [{"element": "N", "count": 4, "mean_charge": -1.89, "in_the_perfect_crystal": -2.45}]}, "+1": {"guest": 1.61, "atom_that_it_replaces": 2.5, "nearest_neighbours": [{"element": "N", "count": 4, "mean_charge": -2.06, "in_the_perfect_crystal": -2.45}]}, "0": {"guest": 1.48, "atom_that_it_replaces": 2.5, "nearest_neighbours": [{"element": "N", "count": 4, "mean_charge": -2.22, "in_the_perfect_crystal": -2.45}]}, "−1": {"guest": 1.26, "atom_that_it_replaces": 2.5, "nearest_neighbours": [{"element": "N", "count": 4, "mean_charge": -2.35, "in_the_perfect_crystal": -2.45}]}, "−2": {"guest": 0.83, "atom_that_it_replaces": 2.5, "nearest_neighbours": [{"element": "N", "count": 4, "mean_charge": -2.38, "in_the_perfect_crystal": -2.45}]}}}, "second_code": {"method": "Our DFT code repeated the stable states in r²SCAN as single points on VASP's structures and spins, with its own PAW files and its own energies of the elements. It then searched each for a lower electronic state, with the spin free and the atoms held. The structures, the band edges, any change in a larger supercell and any hydrogen-like estimate are taken from the first calculation, so those aren't checked.", "levels_above_valence_band": {"(+3/+2)": {"dft_eV": 0.09, "difference_as_percent_of_the_gap": 0.4}, "(+2/+1)": {"VASP_eV": 1.64, "dft_eV": 1.68, "difference_as_percent_of_the_gap": 0.7}, "(+1/0)": {"VASP_eV": 1.89, "dft_eV": 1.93, "difference_as_percent_of_the_gap": 0.8}, "(0/−1)": {"VASP_eV": 2.63, "dft_eV": 2.66, "difference_as_percent_of_the_gap": 0.5}, "(−1/−2)": {"VASP_eV": 4.81, "dft_eV": 4.8, "difference_as_percent_of_the_gap": -0.3}}, "formation_energy_from_the_elements_in_mid_gap": {"VASP_eV": 3.02, "dft_eV": 2.94, "difference_as_percent": -2.6}, "search_by_charge": {"+3": "It found no state more than 0.05 eV lower.", "+2": "It found no state more than 0.05 eV lower.", "+1": "It found no state more than 0.05 eV lower.", "0": "It found no state more than 0.05 eV lower.", "−1": "It found no state more than 0.05 eV lower.", "−2": "It found no state more than 0.05 eV lower."}}}, "HSE06": {"method": {"name": "HSE06 supercell at one k-point, with the atoms relaxed from where r²SCAN left them after a search in PBEsol, and also from where the other hybrid did, and corrected for its size, with r²SCAN's changes of energy in a larger supercell of 240 atoms", "program": "Our DFT code, after the semilocal runs in VASP 6.6.1, with our own scripts for the search, the relaxations and the size correction", "known_error": "As it's run here, against 45 measured levels of 3d metals on a site (19 in Si or Ge), this method was 0.18 eV off on average, or 16% of the gap (101% at worst), where guessing mid-gap is 24% off. Any that it didn't find in the gap (7) count as at its edge. That missed our pass mark, since it often mistook the change from one guest to another. As it's run here, 30 levels of 3d metals were 0.18 eV from measured ones on average, or 21% of their mean depth. Any that it didn't find in the gap (5) count as at its edge. The tests of the method as it's run here weren't blind: the calculation, and our rules for which values count, were refined after results on those cases had been seen, though nothing was fitted to them."}, "values": {"host_band_gap_eV": 5.04, "stable_charges": [2, 1, 0, -1, -2], "transition_levels": [{"charges": "+2/+1", "above_valence_band_eV": 1.15, "below_conduction_band_eV": 3.89}, {"charges": "+1/0", "above_valence_band_eV": 1.4, "below_conduction_band_eV": 3.64}, {"charges": "0/-1", "above_valence_band_eV": 2.22, "below_conduction_band_eV": 2.83}, {"charges": "-1/-2", "above_valence_band_eV": 4.85, "below_conduction_band_eV": 0.19}], "capture_of_a_carrier": {"charge_before": 0, "captures": "electron", "zero_phonon_line_eV": 2.83, "relaxation_energy_eV": 0.88, "mean_phonon_energy_meV": 88, "huang_rhys_factor": 9.9, "classical_barrier_to_nonradiative_capture_eV": 1.09, "emission_peak_if_radiative_eV": 1.95, "emission_width_at_300_K_eV": 0.68}}}, "DD-RSH-CAM": {"method": {"name": "DD-RSH-CAM supercell at one k-point, with the atoms relaxed from where r²SCAN left them after a search in PBEsol, and also from where the other hybrid did, and corrected for its size, with r²SCAN's changes of energy in a larger supercell of 240 atoms", "program": "Our DFT code, after the semilocal runs in VASP 6.6.1, with our own scripts for the search, the relaxations and the size correction", "known_error": "As it's run here, against 42 measured levels of 3d metals on a site (19 in Si or Ge), this method was 0.23 eV off on average, or 19% of the gap (89% at worst), where guessing mid-gap is 24% off. Any that it didn't find in the gap (7) count as at its edge. That missed our pass mark, since it often mistook the change from one guest to another. It gave no value for 3 more. As it's run here, 27 levels of 3d metals were 0.44 eV from measured ones on average, or 51% of their mean depth. We count that as a miss. Any that it didn't find in the gap (7) count as at its edge. It gave no value for 3 more, which may be the harder ones. The tests of the method as it's run here weren't blind: the calculation, and our rules for which values count, were refined after results on those cases had been seen, though nothing was fitted to them."}, "values": {"host_band_gap_eV": 5.89, "stable_charges": [3, 2, 1, 0, -1, -2], "transition_levels": [{"charges": "+3/+2", "above_valence_band_eV": 0.24, "below_conduction_band_eV": 5.65}, {"charges": "+2/+1", "above_valence_band_eV": 0.95, "below_conduction_band_eV": 4.94}, {"charges": "+1/0", "above_valence_band_eV": 1.45, "below_conduction_band_eV": 4.44}, {"charges": "0/-1", "above_valence_band_eV": 2.27, "below_conduction_band_eV": 3.63}, {"charges": "-1/-2", "above_valence_band_eV": 5.61, "below_conduction_band_eV": 0.28}], "capture_of_a_carrier": {"charge_before": 0, "captures": "electron", "zero_phonon_line_eV": 3.63, "relaxation_energy_eV": 0.92, "mean_phonon_energy_meV": 88, "huang_rhys_factor": 10.4, "classical_barrier_to_nonradiative_capture_eV": 1.98, "emission_peak_if_radiative_eV": 2.71, "emission_width_at_300_K_eV": 0.7}}}}, "formation_energy_from_the_elements_in_mid_gap": {"about": "The guest comes from its element at 0 K, and any atom that it replaces returns to its own, so no compound limits their chemical potentials. The Fermi level is in the middle of HSE06's gap, and each method has its own lowest charge there. The elements have r²SCAN's structures and magnetic orders in each method, but for weak moments and moves worth under 0.05 eV, and any change that r²SCAN found in a larger supercell is added in each. Unless it's noted otherwise, the r²SCAN and rev-vdW-DF2 values are VASP's, shifted by our DFT code's difference from it on single points in r²SCAN. The HSE06 value comes from the same code and supercells as its levels, with no dispersion forces. The rev-vdW-DF2 value comes from single points in VASP on r²SCAN's structures and spins, at each charge within 0.5 eV of the lowest in r²SCAN. HSE06's and rev-vdW-DF2's formation energies haven't been checked against measurements. The charge in mid-gap is 0 in r²SCAN, −1 in HSE06, 0 in rev-vdW-DF2. HSE06's value rests on elemental Mn, and a hybrid is poorly suited to a magnetic metal.", "r²SCAN": {"program": "VASP, shifted towards our DFT code", "charge": 0, "energy_eV": 2.94}, "HSE06": {"program": "our DFT code", "charge": -1, "energy_eV": 2.4, "by_charge_with_fermi_level_at_valence_band_top_eV": {"+2": 0.15, "+1": 1.31, "0": 2.71, "−1": 4.93, "−2": 9.78}}, "rev-vdW-DF2": {"program": "VASP, shifted towards our DFT code", "charge": 0, "energy_eV": 3.29}, "agreement": {"on_the_sign": "they agree", "spread_eV": 0.89, "spread_as_percent_of_the_mean_size": 31}}, "explaining_quantities": {"about": "These are for the first supercell, and the charges that came out stable, except those whose energy is only an estimate. Each functional relaxes from the last one's structure, and stops once it's predicted to gain under 8 meV more (16 in r²SCAN, after its first step), so distances may be a few hundredths of an Å off its own minimum, or still the last one's. One k-point can split bonds that should be equal, by as much as 6% for a soft centre in a narrow gap, and so a splitting of that size doesn't show a real distortion. A guest's move off its site may be false too. Orbitals are Kohn–Sham ones at the supercell's one k-point, which misses the band edges, and count from that functional's own valence-band top with no correction for the cell's charge, so they aren't transition levels. The nearest atoms needn't all be bonded.", "host_band_edges_on_r²SCAN's_structure_with_the_mean_potentials_aligned": {"r²SCAN": {"valence_band_top_eV": 0.0, "conduction_band_bottom_eV": 4.35}, "HSE06": {"valence_band_top_eV": -0.65, "conduction_band_bottom_eV": 4.43}}, "host_static_permittivity_in_r²SCAN_principal_values": [8.9, 9.5, 9.6], "r²SCAN": {"moments_and_shares": "within VASP's atomic spheres", "nearest_atoms_of_the_replaced_atom_Å": {"N": [1.85, 1.88, 1.93, 1.93]}, "by_charge": {"+3": {"nearest_atoms_Å": {"N": [1.7, 1.71, 1.8, 1.8]}, "guest_off_its_site_Å": 0.12, "largest_move_of_a_host_atom_Å": 0.5, "the_cell's_moment_μB": 1, "moment_on_the_guest_μB": 1.19, "highest_filled_orbital": {"eV": -0.25, "percent_on_the_guest": 26}, "lowest_empty_orbital": {"eV": 0.34, "percent_on_the_guest": 53}}, "+2": {"nearest_atoms_Å": {"N": [1.73, 1.75, 1.84, 1.86]}, "guest_off_its_site_Å": 0.14, "largest_move_of_a_host_atom_Å": 0.46, "the_cell's_moment_μB": 2, "moment_on_the_guest_μB": 1.88, "highest_filled_orbital": {"eV": 0.12, "percent_on_the_guest": 44}, "lowest_empty_orbital": {"eV": 2.01, "percent_on_the_guest": 62}}, "+1": {"nearest_atoms_Å": {"N": [1.79, 1.9, 1.91, 1.92]}, "guest_off_its_site_Å": 0.12, "largest_move_of_a_host_atom_Å": 0.51, "the_cell's_moment_μB": 3, "moment_on_the_guest_μB": 2.75, "highest_filled_orbital": {"eV": 1.24, "percent_on_the_guest": 57}, "lowest_empty_orbital": {"eV": 1.99, "percent_on_the_guest": 63}}, "0": {"nearest_atoms_Å": {"N": [1.95, 1.98, 1.99, 1.99]}, "guest_off_its_site_Å": 0.11, "largest_move_of_a_host_atom_Å": 0.13, "the_cell's_moment_μB": 4, "moment_on_the_guest_μB": 3.57, "highest_filled_orbital": {"eV": 1.28, "percent_on_the_guest": 54}, "lowest_empty_orbital": {"eV": 1.89, "percent_on_the_guest": 61}}, "-1": {"nearest_atoms_Å": {"N": [2.04, 2.07, 2.07, 2.08]}, "guest_off_its_site_Å": 0.1, "largest_move_of_a_host_atom_Å": 0.2, "the_cell's_moment_μB": 5, "moment_on_the_guest_μB": 4.23, "highest_filled_orbital": {"eV": 1.79, "percent_on_the_guest": 63}, "lowest_empty_orbital": {"eV": 4.46, "percent_on_the_guest": 64}}, "-2": {"nearest_atoms_Å": {"N": [2.05, 2.06, 2.12, 2.13]}, "guest_off_its_site_Å": 0.29, "largest_move_of_a_host_atom_Å": 0.27, "the_cell's_moment_μB": 4, "moment_on_the_guest_μB": 3.93, "highest_filled_orbital": {"eV": 2.92, "percent_on_the_guest": 39}, "lowest_empty_orbital": {"eV": 4.65, "percent_on_the_guest": 70}}}}, "HSE06": {"moments_and_shares": "Hirshfeld's and Voronoi's, in our DFT code", "nearest_atoms_of_the_replaced_atom_Å": {"N": [1.85, 1.88, 1.93, 1.93]}, "by_charge": {"+2": {"nearest_atoms_Å": {"N": [1.7, 1.72, 1.83, 1.85]}, "guest_off_its_site_Å": 0.15, "largest_move_of_a_host_atom_Å": 0.47, "the_cell's_moment_μB": 2, "moment_on_the_guest_μB": 1.92, "highest_filled_orbital": {"eV": -0.14, "percent_on_the_guest": 17}, "lowest_empty_orbital": {"eV": 3.02, "percent_on_the_guest": 46}}, "+1": {"nearest_atoms_Å": {"N": [1.76, 1.88, 1.89, 1.92]}, "guest_off_its_site_Å": 0.13, "largest_move_of_a_host_atom_Å": 0.56, "the_cell's_moment_μB": 3, "moment_on_the_guest_μB": 2.81, "highest_filled_orbital": {"eV": 0.83, "percent_on_the_guest": 32}, "lowest_empty_orbital": {"eV": 2.92, "percent_on_the_guest": 46}}, "0": {"nearest_atoms_Å": {"N": [1.94, 1.98, 1.98, 1.98]}, "guest_off_its_site_Å": 0.1, "largest_move_of_a_host_atom_Å": 0.12, "the_cell's_moment_μB": 4, "moment_on_the_guest_μB": 3.6, "highest_filled_orbital": {"eV": 0.89, "percent_on_the_guest": 30}, "lowest_empty_orbital": {"eV": 2.85, "percent_on_the_guest": 49}}, "-1": {"nearest_atoms_Å": {"N": [2.02, 2.07, 2.08, 2.08]}, "guest_off_its_site_Å": 0.06, "largest_move_of_a_host_atom_Å": 0.19, "the_cell's_moment_μB": 5, "moment_on_the_guest_μB": 4.32, "highest_filled_orbital": {"eV": 1.42, "percent_on_the_guest": 39}, "lowest_empty_orbital": {"eV": 5.43, "percent_on_the_guest": 21}}, "-2": {"nearest_atoms_Å": {"N": [2.06, 2.07, 2.11, 2.12]}, "guest_off_its_site_Å": 0.25, "largest_move_of_a_host_atom_Å": 0.27, "the_cell's_moment_μB": 4, "moment_on_the_guest_μB": 4.03, "highest_filled_orbital": {"eV": 3.29, "percent_on_the_guest": 24}, "lowest_empty_orbital": {"eV": 5.68, "percent_on_the_guest": 7}}}}, "DD-RSH-CAM": {"moments_and_shares": "Hirshfeld's and Voronoi's, in our DFT code", "nearest_atoms_of_the_replaced_atom_Å": {"N": [1.85, 1.88, 1.93, 1.93]}, "by_charge": {"+3": {"nearest_atoms_Å": {"N": [1.77, 1.83, 1.86, 1.9]}, "guest_off_its_site_Å": 0.12, "largest_move_of_a_host_atom_Å": 0.63, "the_cell's_moment_μB": 1, "moment_on_the_guest_μB": 3.19, "highest_filled_orbital": {"eV": -0.32, "percent_on_the_guest": 2}, "lowest_empty_orbital": {"eV": 2.59, "percent_on_the_guest": 17}}, "+2": {"nearest_atoms_Å": {"N": [1.74, 1.76, 1.85, 1.87]}, "guest_off_its_site_Å": 0.16, "largest_move_of_a_host_atom_Å": 0.47, "the_cell's_moment_μB": 2, "moment_on_the_guest_μB": 2.79, "highest_filled_orbital": {"eV": -0.21, "percent_on_the_guest": 6}, "lowest_empty_orbital": {"eV": 3.31, "percent_on_the_guest": 36}}, "+1": {"nearest_atoms_Å": {"N": [1.81, 1.91, 1.95, 1.96]}, "guest_off_its_site_Å": 0.12, "largest_move_of_a_host_atom_Å": 0.56, "the_cell's_moment_μB": 3, "moment_on_the_guest_μB": 3.5, "highest_filled_orbital": {"eV": 0.32, "percent_on_the_guest": 16}, "lowest_empty_orbital": {"eV": 3.26, "percent_on_the_guest": 30}}, "0": {"nearest_atoms_Å": {"N": [1.95, 1.99, 1.99, 2.0]}, "guest_off_its_site_Å": 0.09, "largest_move_of_a_host_atom_Å": 0.12, "the_cell's_moment_μB": 4, "moment_on_the_guest_μB": 3.84, "highest_filled_orbital": {"eV": 0.49, "percent_on_the_guest": 16}, "lowest_empty_orbital": {"eV": 3.61, "percent_on_the_guest": 46}}, "-1": {"nearest_atoms_Å": {"N": [2.04, 2.09, 2.11, 2.11]}, "guest_off_its_site_Å": 0.04, "largest_move_of_a_host_atom_Å": 0.21, "the_cell's_moment_μB": 5, "moment_on_the_guest_μB": 4.5, "highest_filled_orbital": {"eV": 0.98, "percent_on_the_guest": 24}, "lowest_empty_orbital": {"eV": 6.5, "percent_on_the_guest": 7}}, "-2": {"nearest_atoms_Å": {"N": [2.09, 2.1, 2.1, 2.13]}, "guest_off_its_site_Å": 0.21, "largest_move_of_a_host_atom_Å": 0.28, "the_cell's_moment_μB": 4, "moment_on_the_guest_μB": 4.3, "highest_filled_orbital": {"eV": 3.64, "percent_on_the_guest": 16}, "lowest_empty_orbital": {"eV": 6.55, "percent_on_the_guest": 6}}}}}, "structure": {"host": {"relaxed_in": "r²SCAN", "relaxed_by": "our DFT code", "cell": {"a": 9.766, "b": 6.092, "c": 7.183, "beta": 132.7}, "sites": [["Al", "2a", 0, 0, 0], ["Al", "2a", 0.0951, 0, 0.6771], ["Al", "2a", 0.5158, 0, 0.004], ["Al", "4b", 0.2637, 0.2519, 0.5113], ["Al", "4b", 0.3422, 0.2447, 0.1726], ["B", "2a", 0.5887, 0, 0.6741], ["N", "2a", 0.3234, 0, 0.0039], ["N", "2a", 0.4203, 0, 0.671], ["N", "2a", 0.7938, 0, 0.9766], ["N", "2a", 0.9055, 0, 0.6749], ["N", "4b", 0.0727, 0.2707, 0.5221], ["N", "4b", 0.1504, 0.2458, 0.1743]], "starting_structure": "an ordered model of a disordered alloy, made by putting other elements into a structure from the Materials Project or the Crystallography Open Database and relaxing it with the learned potential PET-OMat"}, "defect_in_r²SCAN": {"supercell_vectors_Å": [[9.766, 0.0, 0.005], [4.883, -9.137, 0.003], [-0.018, 0.0, -10.558]], "the_16_nearest_atoms_from_the_guest_by_charge_Å": {"+3": [["N", 0.59, 0.12, 1.59], ["N", 0.49, 1.45, -0.76], ["N", 0.56, -1.47, -0.87], ["N", -1.8, -0.04, -0.02], ["Al", 2.41, 1.48, -0.91], ["Al", -2.37, 1.53, -0.99], ["N", 3.03, -0.02, -0.04], ["Al", -2.44, -0.07, 1.81], ["Al", 2.53, -0.01, 1.72], ["Al", -0.07, 1.6, 2.61], ["Al", -0.09, -3.07, 0.02], ["Al", -0.09, -1.52, -2.68], ["Al", 2.53, -1.54, -0.93], ["Al", -0.08, 3.12, 0.05], ["Al", -2.57, -1.6, -0.97], ["B", -0.24, -2.0, 2.83]], "+2": [["N", 0.57, 0.09, 1.63], ["N", 0.45, 1.46, -0.85], ["N", 0.55, -1.52, -0.88], ["N", -1.86, -0.08, -0.02], ["Al", 2.37, 1.46, -0.9], ["Al", -2.38, 1.49, -0.97], ["N", 3.0, -0.04, -0.04], ["Al", 2.48, -0.03, 1.72], ["Al", -2.45, -0.08, 1.79], ["Al", -0.08, 1.57, 2.61], ["Al", -0.08, 3.07, 0.04], ["Al", -0.1, -3.08, 0.01], ["Al", 2.49, -1.57, -0.92], ["Al", -0.11, -1.55, -2.66], ["Al", -2.57, -1.61, -0.95], ["B", -0.23, 1.45, -3.05]], "+1": [["N", 0.58, 0.29, 1.67], ["N", -1.9, -0.06, 0.04], ["N", 0.4, 1.52, -1.09], ["N", 0.56, -1.59, -0.9], ["Al", 2.33, 1.48, -0.9], ["N", 2.96, -0.02, 0.0], ["Al", -2.43, 1.5, -0.88], ["Al", 2.43, 0.03, 1.77], ["Al", 2.45, -1.56, -0.88], ["B", -0.14, 1.48, -2.66], ["Al", -0.09, -1.57, -2.62], ["Al", -2.44, -0.03, 1.85], ["Al", -0.1, -3.06, 0.04], ["Al", -0.08, 3.07, 0.04], ["Al", -2.57, -1.58, -0.89], ["Al", -0.08, 1.64, 2.7]], "0": [["N", -1.95, -0.03, -0.01], ["N", 0.48, -0.24, 1.91], ["N", 0.42, 1.54, -1.19], ["N", 0.63, -1.62, -0.97], ["N", 2.92, -0.01, -0.03], ["Al", 2.33, 1.49, -0.98], ["Al", 2.41, -0.08, 1.76], ["Al", -2.42, 1.5, -0.95], ["Al", -0.05, 1.47, 2.63], ["Al", -2.47, -0.04, 1.77], ["Al", -0.06, 3.05, -0.06], ["Al", -0.04, -3.05, -0.04], ["B", -0.09, -1.59, 2.64], ["Al", 2.48, -1.58, -0.95], ["Al", -0.04, -1.56, -2.67], ["B", -0.1, 1.5, -2.72]], "-1": [["N", 0.67, -1.65, -1.0], ["N", -2.07, -0.07, -0.04], ["N", 0.57, -0.22, 1.98], ["N", 0.49, 1.61, -1.21], ["Al", 2.36, 1.48, -0.98], ["Al", -2.4, 1.48, -0.95], ["N", 2.99, -0.01, -0.04], ["Al", -0.01, 1.46, 2.62], ["Al", 2.44, -0.08, 1.75], ["Al", -2.46, -0.04, 1.74], ["Al", -0.02, 3.04, -0.08], ["Al", -0.01, -3.05, -0.05], ["B", -0.04, -1.55, 2.64], ["Al", -0.02, -1.56, -2.67], ["B", -0.05, 1.52, -2.69], ["Al", 2.5, -1.57, -0.94]], "-2": [["N", 0.46, -0.47, 1.94], ["N", 0.4, 1.46, -1.4], ["N", 0.58, -1.75, -1.05], ["N", -2.11, -0.22, -0.12], ["Al", -0.05, 1.31, 2.42], ["Al", 2.24, 1.32, -1.02], ["Al", -0.06, 2.8, -0.11], ["Al", 2.31, -0.2, 1.64], ["N", 2.94, -0.19, -0.13], ["Al", -2.46, 1.32, -1.04], ["Al", -2.51, -0.19, 1.65], ["B", -0.13, -1.75, 2.57], ["Al", 2.41, -1.72, -1.02], ["B", -0.14, 1.36, -2.83], ["Al", -0.09, -3.18, -0.13], ["Al", -0.1, -1.69, -2.73]]}}}, "notes": {"on all the methods": ["Charges from +4 to −4 were calculated, in a supercell of 96 atoms whose images lie 9.8 Å apart. There, at one mean-value k-point, away from Γ, VASP relaxed 245 defect structures with PBEsol, and then, with r²SCAN, the best at each charge that the defect held. A relaxation stops, often at its first step in the second functional, once it is predicted to gain under 4 meV more in the first or 8 meV in the second (16 after its first step), and that gain is counted. One that runs out of steps may have up to 50 meV left. The size correction (after Kumagai and Oba) uses a static permittivity of 8.9 to 9.6 by axis. Of the structures in PBEsol, 40 began from random distortions on the reported site, at charges of +3, +2, +1, 0, −1 and −2. Where PBEsol left other forms near the best there, the lowest few were relaxed in r²SCAN too. Last, eight in PBEsol began from the best structure of a nearby charge. That stage found no clearly lower state that is counted. Since the first supercell's size can decide between close structures, one more of them, at a charge of +2, was relaxed in r²SCAN in a larger one too. No clearly lower state came of that. Each of three sites of Al had its own search through the charges. The numbers here are for the site Al5, on which the defect costs least in r²SCAN, to within 0.05 eV, at a charge of 0. Of the five sites that Al has, only three were calculated.", "The levels on the other sites are only for information, and are from r²SCAN's energies in the first supercell, counted from HSE06's valence-band top.", "Only the nearest neighbours are listed, so longer bonds may be left out.", "An element's sites are numbered in the order in which the structure lists them.", "Every value leaves out spin–orbit coupling, which in r²SCAN hardly changes the host's gap.", "The host was relaxed with its symmetry kept. On a coarser k-mesh that both codes took, VASP's gap with the supercell's PAW files differs from our DFT code's in HSE06 by −0.005 eV (−0.1%), and in DD-RSH-CAM by −0.019 eV (−0.3%).", "DD-RSH-CAM's share of exact exchange comes from the electronic permittivity in r²SCAN, and wasn't made self-consistent. Fitted to the screening in the random-phase approximation on r²SCAN's bands, its inverse range is 1.45 Å⁻¹.", "The search can still miss a lower structure. In 91 settled defects of a random sample, twelve further random starting structures at each charge that they held lowered the least energy at some Fermi level by over 0.1 eV in 11, in r²SCAN's first supercell. The median of those falls was 0.4 eV (17% of the gap), and the largest 1.9 eV. Counting unstable charges too, 27 of 424 states fell by over 0.1 eV. This record's values include no such further random structures.", "To scale any error here, 0.1 eV is 2% of this crystal's gap in HSE06. The tests and other runs of ours that the methods' notes cite mostly used earlier builds of the programs."], "on r²SCAN": ["Aligned by the mean electrostatic potential, HSE06's valence-band top lies 0.65 eV below r²SCAN's, and its conduction-band bottom 0.08 eV above r²SCAN's, whose gap is 4.35 eV with the supercell's settings. Unless it is said below, a deep level stays put while those edges move, so its depth changes by that edge's shift.", "With r²SCAN, VASP also relaxed the states that are stable or nearly so in a larger supercell, of 240 atoms whose images lie 14.4 Å apart, and corrected them likewise. That changed their energies by −0.04 eV at +3, −0.01 eV at +2, −0.01 eV at +1, −0.01 eV at 0, −0.01 eV at −1 and −0.02 eV at −2. The results include those changes, while the structures and the relaxation that follows a capture are the first cell's. Any other charge takes the change of the nearest one that was repeated. Counting from the valence-band top, the first cell alone gave (+3/+2) at 0.04 eV; (+2/+1) at 1.65 eV; (+1/0) at 1.89 eV; (0/−1) at 2.64 eV; (−1/−2) at 4.82 eV.", "At a charge of +3, with one unpaired electron and 81% of the atoms' spin on one Mn, it has 4 N at 1.70 to 1.80 Å, where Al had 4 N at 1.85 to 1.93 Å. At a charge of +2, with two unpaired electrons and 93% of the atoms' spin on one Mn, it has 4 N at 1.73 to 1.86 Å, where Al had 4 N at 1.85 to 1.93 Å. At a charge of +1, with three unpaired electrons and 93% of the atoms' spin on one Mn, it has 4 N at 1.79 to 1.92 Å, where Al had 4 N at 1.85 to 1.93 Å. At a charge of 0, with four unpaired electrons and 95% of the atoms' spin on one Mn, it has 4 N at 1.95 to 1.99 Å, where Al had 4 N at 1.85 to 1.93 Å. At a charge of −1, with five unpaired electrons and 94% of the atoms' spin on one Mn, it has 4 N at 2.04 to 2.08 Å, where Al had 4 N at 1.85 to 1.93 Å.", "These energies put the crystal 135 meV per atom above its competing phases of other formulas, so it is taken as level with them, which narrows the chemical potentials' range or fixes them.", "At a charge of −1 the defect can capture a hole from the valence-band top, which frees 2.63 eV. The atoms then move, by 1.0 amu^½ Å in mass-weighted distance, and give 0.71 eV to phonons, so the emission peaks at 1.92 eV. Of that relaxation, 0.24 eV is the correction for the cell's size, mostly for the ions' polarisation beyond it. The motion and its forces are only those within the cell. By the forces that set off that motion, the phonons' mean energy is 78 meV, and so the Huang–Rhys factor is 9.1. That makes the band 0.55 eV wide at half its height in the cold, and 0.58 eV at 300 K. The two states' parabolas cross 1.3 eV up, which is the classical barrier to capture without light. Any error in HSE06's gap passes into these energies. Stiff modes rule the phonons' mean energy, so the Huang–Rhys factor is a lower bound. This isn't the light of a transition within Mn's own d or f shells, which wasn't calculated. In our tests of an earlier version of this method in GaN, emission peaks were 0.15 to 0.9 eV too low, or 4 to 26% of its gap.", "At a charge of +4 at least one starting structure didn't settle, or moved atoms too far out for this cell, and is left out. Where Mn has a partly filled d or f shell, its levels are less sure, since r²SCAN misplaces such a shell. That near the valence-band top, and at so high a charge, (+3/+2) may not lie in the gap at all, given the error of the correction for the cell's size. That near the conduction-band bottom, and at so high a charge, (−1/−2) may not lie in the gap at all, given the error of the correction for the cell's size.", "With the Fermi level at the valence-band top, the formation energy is 20.40 eV at a charge of −4. By these runs that charge is never stable, and in a larger cell the defect may not keep it.", "N₂ is taken as no richer than at 1000 K and 1 bar, and all else is at 0 K. With the Fermi level less than 1.19 eV above the valence-band top, or less than 1.30 eV below the conduction-band bottom, its energy is below zero, so it would form until it had pushed the Fermi level back. No growth is in equilibrium with so unstable a crystal. ", "At a charge of +4, where it isn't stable, the last carriers may be the band's own, which only so small a cell holds near the defect. The size correction reaches 3.0 eV in the first supercell, so the energy at a charge of +4, +3 and −3 is less sure. The level (+3/+2) lies inside r²SCAN's own valence band, and would leave the gap if it moved with that edge to HSE06's. By this method, the last electron at a charge of −2 is bound hardly more deeply, if at all, than one that traps itself in the perfect crystal, which gains perhaps 0.32 eV with its self-interaction avoided. So it may belong or pass to the host, and that charge may not be stable. Its structure at a charge of −2 isn't described here, and may differ by bonds that are broken or made. HSE06 often makes so wide a gap too narrow, by a few tenths of an eV or, in the widest, by over 2 eV, so levels may lie further from one edge or both than is given, and one just inside the true gap may be missed. The edges' error also passes into the formation energies of charged states, and of those with a shallow or localised carrier.", "The chemical potentials rest on energies at 0 K in r²SCAN, by our DFT code, of the elements, the host and any competing phases, each relaxed within its symmetry and searched for lower magnetic states in small cells. Those phases were picked from lists of known and predicted crystals by earlier calculations and learned potentials' estimates, so one may have been missed. Unmeasured cells that seem to be only the host with a little of the guest weren't counted."], "on HSE06": ["Our DFT code then relaxed the perfect cell and eleven of the defect's structures in HSE06, on the same lattice. The perfect cell's atoms moved by up to 0.01 Å, which gained 0.01 eV, and the defect's structures were given the same moves beforehand. The valence-band top and the gap of 5.04 eV are HSE06's by our DFT code for the crystal's own cell, whose atoms were relaxed likewise, but on a k-mesh and with its symmetry kept. That narrowed the gap by 0.04 eV.", "At each structure's end our DFT code searched for a lower electronic state, with the net spin free. The atoms were held in that search, so it can miss a state that is lower only once they have moved. For the states that count it found none more than 0.03 eV lower.", "At a charge of +3 the defect was also relaxed from the structure and spin that it has in DD-RSH-CAM, which gave no clearly lower state that it holds tightly. At a charge of −3 the defect was also relaxed from the structure and spin that it has in DD-RSH-CAM, which gave the state that counts, whose gain on relaxing is from there.", "With r²SCAN, VASP also relaxed the states that are stable or nearly so in a larger supercell, of 240 atoms whose images lie 14.4 Å apart, and corrected them likewise. That changed their energies by −0.04 eV at +3, −0.01 eV at +2, −0.01 eV at +1, −0.01 eV at 0, −0.01 eV at −1 and −0.02 eV at −2. HSE06 wasn't run in that cell, and its energies at those charges are given the same changes. Any other charge takes the change of the nearest one that was repeated.", "As the Fermi level rises through the gap, the defect's charge goes from +2 to +1, then 0, then −1, then −2. (+2/+1) lies 1.15 eV above the valence-band top and 3.89 eV below the conduction-band bottom. (+1/0) lies 1.40 eV above the valence-band top and 3.64 eV below the conduction-band bottom. (0/−1) lies 2.22 eV above the valence-band top and 2.83 eV below the conduction-band bottom. (−1/−2) lies 4.85 eV above the valence-band top and 0.19 eV below the conduction-band bottom.", "Counting from the valence-band top, the study from r²SCAN's energies, in HSE06's gap of 5.08 eV on r²SCAN's structure, has (+3/+2) at 0.07 eV; (+2/+1) at 1.64 eV; (+1/0) at 1.89 eV; (0/−1) at 2.63 eV; (−1/−2) at 4.81 eV.", "At a charge of +2, with two unpaired electrons and 93% of the atoms' spin on one Mn, it has 4 N at 1.70 to 1.85 Å, where Al had 4 N at 1.85 to 1.93 Å. At a charge of +1, with three unpaired electrons and 90% of the atoms' spin on one Mn, it has 4 N at 1.76 to 1.92 Å, where Al had 4 N at 1.85 to 1.93 Å. At a charge of 0, with four unpaired electrons and 90% of the atoms' spin on one Mn, it has 4 N at 1.94 to 1.98 Å, where Al had 4 N at 1.85 to 1.93 Å. At a charge of −1, with five unpaired electrons and 87% of the atoms' spin on one Mn, it has 4 N at 2.02 to 2.08 Å, where Al had 4 N at 1.85 to 1.93 Å. At a charge of −2, with four unpaired electrons and 87% of the atoms' spin on one Mn, it has 4 N at 2.06 to 2.12 Å, where Al had 4 N at 1.85 to 1.93 Å.", "The defect's own relaxation in HSE06 gained 0.10 eV at +4, 0.04 eV at +3, 0.03 eV at +2, 0.03 eV at +1, 0.01 eV at 0, 0.01 eV at −1, 0.02 eV at −2, 0.03 eV at −3 and 0.02 eV at −4.", "At a charge of 0 the defect can capture an electron from the conduction-band bottom, which frees 2.83 eV. The atoms then move, by 1.1 amu^½ Å in mass-weighted distance, and give 0.88 eV to phonons, so the emission peaks at 1.95 eV. Of that relaxation, 0.24 eV is the correction for the cell's size, mostly for the ions' polarisation beyond it. The motion and its forces are only those within the cell. By the forces that set off that motion, the phonons' mean energy is 88 meV, and so the Huang–Rhys factor is 9.9. That makes the band 0.65 eV wide at half its height in the cold, and 0.68 eV at 300 K. The two states' parabolas cross 1.1 eV up, which is the classical barrier to capture without light. Any error in HSE06's gap passes into these energies. Stiff modes rule the phonons' mean energy, so the Huang–Rhys factor is a lower bound. This isn't the light of a transition within Mn's own d or f shells, which wasn't calculated. This hybrid's light, as it's calculated here, wasn't checked against measurement.", "At a charge of +4 at least one starting structure didn't settle, or moved atoms too far out for this cell, and is left out. Where Mn has a partly filled d or f shell, its levels are less sure, since its starting structures and spins come from semilocal functionals, and a hybrid too can misplace such a shell. That near the conduction-band bottom, and at so high a charge, (−1/−2) may not lie in the gap at all, given the error of the correction for the cell's size.", "In the study in r²SCAN, the last electron at a charge of −2 is bound hardly more deeply, if at all, than one that traps itself in the perfect crystal, which gains perhaps 0.32 eV with its self-interaction avoided. So it may belong or pass to the host, and that charge may not be stable. HSE06 often makes so wide a gap too narrow, by a few tenths of an eV or, in the widest, by over 2 eV, so levels may lie further from one edge or both than is given, and one just inside the true gap may be missed."], "on DD-RSH-CAM": ["Our DFT code then relaxed the perfect cell and twelve of the defect's structures in DD-RSH-CAM, on the same lattice. The perfect cell's atoms hardly moved. The valence-band top and the gap of 5.89 eV are DD-RSH-CAM's by our DFT code for the crystal's own cell, whose atoms were relaxed likewise, but on a k-mesh and with its symmetry kept. That hardly changed the gap. DD-RSH-CAM's share of exact exchange falls from 100% at short range to 23% at long range, which is the inverse of the crystal's electronic permittivity, and is half way between at 0.3 Å.", "At each structure's end our DFT code searched for a lower electronic state, with the net spin free. The atoms were held in that search, so it can miss a state that is lower only once they have moved. At a charge of +4 the state that counts is that search's, with opposed moments and no net spin, and lies 2.16 eV below the state with no net spin from which the search began, which is part of its gain on relaxing. At a charge of −3 the state that counts is that search's, with five unpaired electrons, and lies 0.60 eV below the state with three unpaired electrons from which the search began, which is part of its gain on relaxing. At a charge of −4 the state that counts is that search's, with four unpaired electrons, and lies 0.50 eV below the state with two unpaired electrons from which the search began, which is part of its gain on relaxing.", "At a charge of +3 the defect was also relaxed from the structure and spin that it has in HSE06, which gave no clearly lower state that it holds tightly.", "With r²SCAN, VASP also relaxed the states that are stable or nearly so in a larger supercell, of 240 atoms whose images lie 14.4 Å apart, and corrected them likewise. That changed their energies by −0.04 eV at +3, −0.01 eV at +2, −0.01 eV at +1, −0.01 eV at 0, −0.01 eV at −1 and −0.02 eV at −2. DD-RSH-CAM wasn't run in that cell, and its energies at those charges are given the same changes. Any other charge takes the change of the nearest one that was repeated.", "As the Fermi level rises through the gap, the defect's charge goes from +3 to +2, then +1, then 0, then −1, then −2. (+3/+2) lies 0.24 eV above the valence-band top and 5.65 eV below the conduction-band bottom. (+2/+1) lies 0.95 eV above the valence-band top and 4.94 eV below the conduction-band bottom. (+1/0) lies 1.45 eV above the valence-band top and 4.44 eV below the conduction-band bottom. (0/−1) lies 2.27 eV above the valence-band top and 3.63 eV below the conduction-band bottom. (−1/−2) lies 5.61 eV above the valence-band top and 0.28 eV below the conduction-band bottom.", "Counting from the valence-band top, the study from r²SCAN's energies, in HSE06's gap of 5.1 eV, has (+3/+2) at 0.07 eV; (+2/+1) at 1.64 eV; (+1/0) at 1.89 eV; (0/−1) at 2.63 eV; (−1/−2) at 4.81 eV. That puts (+3/+2) 5.02 eV, (+2/+1) 3.44 eV, (+1/0) 3.20 eV, (0/−1) 2.45 eV and (−1/−2) 0.27 eV below HSE06's conduction-band bottom.", "At a charge of +3, with one unpaired electron and 59% of the atoms' spin on one Mn, it has 4 N at 1.77 to 1.90 Å, where Al had 4 N at 1.85 to 1.93 Å. At a charge of +2, with two unpaired electrons and 76% of the atoms' spin on one Mn, it has 4 N at 1.74 to 1.87 Å, where Al had 4 N at 1.85 to 1.93 Å. At a charge of +1, with three unpaired electrons and 82% of the atoms' spin on one Mn, it has 4 N at 1.81 to 1.96 Å, where Al had 4 N at 1.85 to 1.93 Å. At a charge of 0, with four unpaired electrons and 93% of the atoms' spin on one Mn, it has 4 N at 1.95 to 2.00 Å, where Al had 4 N at 1.85 to 1.93 Å. At a charge of −1, with five unpaired electrons and 90% of the atoms' spin on one Mn, it has 4 N at 2.04 to 2.11 Å, where Al had 4 N at 1.85 to 1.93 Å.", "The defect's own relaxation in DD-RSH-CAM gained 2.40 eV at +4, 0.49 eV at +3, 0.02 eV at +2, 0.04 eV at +1, 0.01 eV at 0, 0.04 eV at −1, 0.09 eV at −2, 0.79 eV at −3 and 0.67 eV at −4.", "At a charge of 0 the defect can capture an electron from the conduction-band bottom, which frees 3.63 eV. The atoms then move, by 1.2 amu^½ Å in mass-weighted distance, and give 0.92 eV to phonons, so the emission peaks at 2.71 eV. Of that relaxation, 0.25 eV is the correction for the cell's size, mostly for the ions' polarisation beyond it. The motion and its forces are only those within the cell. By the forces that set off that motion, the phonons' mean energy is 88 meV, and so the Huang–Rhys factor is 10. That makes the band 0.67 eV wide at half its height in the cold, and 0.70 eV at 300 K. The two states' parabolas cross 2.0 eV up, which is the classical barrier to capture without light. Any error in DD-RSH-CAM's gap passes into these energies. Stiff modes rule the phonons' mean energy, so the Huang–Rhys factor is a lower bound. This isn't the light of a transition within Mn's own d or f shells, which wasn't calculated. This hybrid's light, as it's calculated here, wasn't checked against measurement.", "At a charge of +4 at least one starting structure didn't settle, or moved atoms too far out for this cell, and is left out. Where Mn has a partly filled d or f shell, its levels are less sure, since its starting structures and spins come from semilocal functionals, and a hybrid too can misplace such a shell. That near the valence-band top, and at so high a charge, (+3/+2) may not lie in the gap at all, given the error of the correction for the cell's size. That near the conduction-band bottom, and at so high a charge, (−1/−2) may not lie in the gap at all, given the error of the correction for the cell's size.", "In the study in r²SCAN, the last electron at a charge of −2 is bound hardly more deeply, if at all, than one that traps itself in the perfect crystal, which gains perhaps 0.32 eV with its self-interaction avoided. So it may belong or pass to the host, and that charge may not be stable.", "The search can miss holes that are trapped on separate anions, and the hybrid was given a further start for them only where its notes say so, on one choice of atoms. So a state with several holes may lie lower than any here, by some tenths of an eV or more, which would move or add levels on the valence band's side."]}, "run_times": ["HSE06 single point, with a search for lower states, in our DFT code, 2 runs (96 atoms): 156 to 245 s each on 8 vCPUs (AMD EPYC).", "HSE06 relaxation, with a search for lower states, in our DFT code, 12 runs (96 atoms): 151 to 4,600 s each on 8 vCPUs (AMD EPYC, Intel Xeon).", "HSE06 band edges of the host in our DFT code (16 atoms): 18 s on 16 vCPUs (AMD EPYC).", "HSE06 relaxation of the host's own cell in our DFT code (16 atoms): 50 s on 8 vCPUs (AMD EPYC).", "HSE06 band edges of the host in our DFT code (16 atoms): 128 s on 8 vCPUs (Intel Xeon).", "DD-RSH-CAM single point, with a search for lower states, in our DFT code, 2 runs (96 atoms): 243 to 717 s each on 8 vCPUs (AMD EPYC, Intel Xeon).", "DD-RSH-CAM relaxation, with a search for lower states, in our DFT code, 13 runs (96 atoms): 151 to 6,210 s each on 8 vCPUs (AMD EPYC, Intel Xeon).", "DD-RSH-CAM band edges of the host in our DFT code (16 atoms): 27 s on 16 vCPUs (AMD EPYC).", "DD-RSH-CAM relaxation of the host's own cell in our DFT code (16 atoms): 93 s on 8 vCPUs (AMD EPYC).", "DD-RSH-CAM band edges of the host in our DFT code (16 atoms): 83 s on 8 vCPUs (AMD EPYC).", "HSE06 single point of a reference in our DFT code, 2 runs (1 to 29 atoms): 12 to 1,140 s each on 8 vCPUs (AMD EPYC).", "r²SCAN single point, with a search for lower states, in our DFT code, 7 runs (96 atoms): 30 to 160 s each on 8 vCPUs (AMD EPYC, Intel Xeon).", "r²SCAN single point of a reference in our DFT code, 2 runs (1 to 29 atoms): 3 to 81 s each on 8 vCPUs (AMD EPYC)."]}